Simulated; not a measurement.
{"property": "capture of carriers at a defect's level", "host": "wurtzite GaN", "formula": "GaN", "space_group": "P6_3mc", "defect": "Pt on a site of Ga", "symbol": "Pt_Ga", "level": "(0/-1)", "series": ["Capture at the levels of Pt_Ga in wurtzite GaN", "Capture at the (0/-1) level of Pt_Ga in wurtzite GaN, alone and with a neighbouring defect", "Capture at the (0/-1) level of defects on a site of Ga in wurtzite GaN", "Capture at the (0/-1) level of Pt on a cation's site, in several hosts"], "method": "Every value is calculated by DFT, and not measured, in our plane-wave PAW DFT code. Each is under its method's name: the screened hybrid HSE06; DD-r²SCAN, which is r²SCAN with a share of 1/ε∞ = 0.184 of unscreened exact exchange; the middle-range hybrid HISS; or plain r²SCAN, whose gap is too narrow. The cell has 156 sites, on r²SCAN's lattice, with one mean-value k-point and smooth cutoffs centred on 480 eV (HSE06 and HISS) and 570 eV (DD-r²SCAN and r²SCAN). Each charge's start came from a search of many sites, shapes and spins in r²SCAN and HSE06. HSE06 relaxed those starts. To find two states that a downhill path joins, one charge's structure is then given the other charge and relaxed. Each method relaxed both states at those spins, and followed each along the line through the minima, with closed shells kept unpolarised. Lower electronic states were searched for at both minima's structures, and not at the other points. The points take a looser SCF tolerance than the default, which moved a test's energy by under 0.2 meV. Where the carrier leaves its orbital on the defect, the difference of the two curves is extended as a straight line. Levels have Kumagai and Oba's correction (Phys. Rev. B 89, 195205), and count from that method's own band edges. The ions beyond the cell are added, as a second vibration that a point charge displaces, to the relaxation energies, Huang–Rhys factors, light, barriers and cross-sections. Cross-sections follow Alkauskas, Yan and Van de Walle (Phys. Rev. B 90, 075202), on each method's anharmonic curves. All take HSE06's electron–phonon coupling with the bands within 26 meV of the edge, uncorrected for the cell's charge, and a point charge's Sommerfeld factor at HSE06's harmonic mean mass. That analysis is by our own code. There is no spin–orbit coupling, dispersion term, vibrational entropy or narrowing of the gap by vibrations.", "lab_check": {"result": "This kind missed most of the marks that were set before it was compared with measurements. Only its levels passed. The figures are HSE06's, mostly for Si, Ge and GaN, and no gate oxide or silicon nitride was checked.", "levels": "Passed in HSE06 and DD-r²SCAN, and missed in the other two. 55 of 57 were found, and missed by 0.13 eV on average (10% of the gap), and by up to 0.67. DD-r²SCAN's missed by 0.13, HISS's by 0.18 and r²SCAN's by 0.28. Differences within a host missed by 0.14 eV, which is 90% of their mean size, though those over 0.2 eV had the right sign in 93% of pairs. The only three in oxides (Ga₂O₃ and ZnO) were all about 0.4 eV too shallow (34 to 71% of their depth). HSE06's gaps of GaN and AlN are 8% too narrow, and the other hybrids' 5 to 16% too wide. Oxides' gaps may be further off.", "relaxation_energies": "Missed. 20 were too large by 0.17 eV on average (53% of the measured mean), as an offset and not a factor, and the other hybrids' were larger still. In GaN about 0.07 eV of that comes from how the measured ones are defined. Changes within a host were good to 28%, and those over 0.1 eV had the right sign in 96% of pairs. Ten phonon energies were 37% too low, largely as they leave out the ions beyond the cell.", "light": "Missed. All 16 energies were too low, by 0.45 eV on average (17%; DD-r²SCAN's missed by 12% and HISS's by 11%) and by up to 1.3 in ZnO, though changes over 0.2 eV within a host all had the right sign. Ten widths in GaN were within 11% on average, but their order was unreliable.", "cross_sections": "Missed badly. 30 of 44 got a value. The 16 that release under three times their relaxation energy were off by a median factor of 10, and by up to 10⁵. The other 14 were off by a median factor of about 6,000, and by up to 10¹⁰ or more, nearly all too low, as were all 7 at attractive centres.", "barriers": "Missed. The cross-sections' own had a value for only 11, which missed by 0.02 eV on average, or as much as their size. Of the 16 classical barriers on the curves, 8 were under 0.1 eV, and the rest were 0.12 to 2.3 eV. So a high barrier or a small cross-section here doesn't show that the real capture is slow."}, "known_error": "A random sample, of 69 levels of 25 defects, was repeated in HSE06 in a cell about twice as large, at one k-point. In gaps over 2 eV the levels moved by 0.3% of the gap on average, the relaxation energies by 1.5% of their mean and the barriers by 5% of theirs. In narrower gaps those were 1.3%, 7% and 27%, the last mostly in a few cases. Cross-sections typically moved under twofold, but at worst by over 10⁵ (in Ge). By the later, fuller set of those repeats, about one in nine distances between the minima, and one in seven Huang–Rhys factors, moved by 10% or more. Searching 26 crossings in all coordinates changed their barriers by about 20% of their mean, and lowered 5 by over 0.1 eV. In a small cell, VASP's HSE06 repeated 172 sums of the two relaxation energies to 0.3% of their mean in the wider gaps, and to 0.5% in the narrower. In one more it ended in another electronic state, and was 55% higher. A barrier that rests on an extended curve is rough. Searching 47 defects again, with three times the random moves, found a state that was over 0.1 eV lower at 5 of their 154 stable charges (3%), all in oxides.", "definitions": "Q is the mass-weighted distance along the straight line from the higher charge's minimum (x = 0) to the lower's (x = 1). A charge's relaxation energy is its energy at the other's structure above its own minimum. Its phonon energy is from the cell's curvature along Q about that minimum, and its Huang–Rhys factor counts the phonons in its relaxation. A barrier on the curves is the least classical energy at which the two states meet, with the carrier at its band's edge. Tunnelling or a crossing off the line can make a real activation energy far lower, and a repulsive centre's field adds to it. Marcus's is (released − λ)²/4λ, for the mean relaxation energy λ, where the two are within twofold. A capture is inverted if it releases more than the final charge's relaxation energy. Light's energies are vertical ones, between the level and that band's edge. They're given where they lie in the gap and both charges keep the carrier on the defect, and don't show that it glows. A width is at half height, for a Gaussian. It takes one vibration along the line for all those in the cell, and so is narrower than they would give wherever soft and stiff ones both take part. A cross-section is for direct capture by many phonons alone, into one final structure, and is the coefficient over √(3kT/m), with the density-of-states mass. It leaves out capture through excited or hydrogen-like states, other vibrations, Auger capture and light, so a real one can be far larger. The carrier is taken to be in its band, though many oxides trap holes by themselves. A host's atom between the sites, with an empty site beside it, has sometimes just swung aside by about 1 Å, with its bonds whole. A small v is a vacancy.", "notes_with_values_in_HSE06_unless_they_name_another_method": ["Some of these results are doubtful; see the notes after them."], "band_gap_eV": {"HSE06": 3.21, "DD-r²SCAN": 3.69, "HISS": 4.06, "r²SCAN": 2.36}, "level_above_valence_band_eV": {"HSE06": 2.38, "DD-r²SCAN": 2.63, "HISS": 2.72, "r²SCAN": 1.91}, "distance_between_the_minima_u½Å": {"HSE06": 3.89, "DD-r²SCAN": 3.92, "HISS": 3.27, "r²SCAN": 4.43}, "longest_move_of_an_atom_Å": {"HSE06": 0.25, "DD-r²SCAN": 0.25, "HISS": 0.22, "r²SCAN": 0.29}, "part_of_each_relaxation_energy_from_ions_beyond_the_cell_eV": 0.14, "states": [{"charge": 0, "net_spin_μB": 3, "structure_in_HSE06": "One Pt lies on a 4-fold site of Ga, with 4 N at 2.09 to 2.10 Å.", "relaxation_energy_eV": {"HSE06": 0.65, "DD-r²SCAN": 0.67, "HISS": 0.66, "r²SCAN": 0.65}, "phonon_energy_meV": {"HSE06": 17, "DD-r²SCAN": 17, "HISS": 20, "r²SCAN": 14}, "Huang_Rhys_factor": {"HSE06": 32.0, "DD-r²SCAN": 33.0, "HISS": 27.0, "r²SCAN": 37.0}}, {"charge": -1, "net_spin_μB": 2, "structure_in_HSE06": "One Pt lies on a 4-fold site of Ga, with 4 N at 2.09 to 2.18 Å.", "relaxation_energy_eV": {"HSE06": 0.53, "DD-r²SCAN": 0.54, "HISS": 0.53, "r²SCAN": 0.53}, "phonon_energy_meV": {"HSE06": 17, "DD-r²SCAN": 18, "HISS": 20, "r²SCAN": 16}, "Huang_Rhys_factor": {"HSE06": 24.0, "DD-r²SCAN": 24.0, "HISS": 21.0, "r²SCAN": 26.0}}], "electron_capture": {"reaction": "Pt_Ga(0) + e⁻ → Pt_Ga(-1)", "centre": "neutral", "energy_released_eV": {"HSE06": 0.83, "DD-r²SCAN": 1.06, "HISS": 1.34, "r²SCAN": 0.46}, "barrier_rests_on_an_extended_curve_in": "HSE06, DD-r²SCAN, HISS and r²SCAN", "barrier_on_the_curves_eV": {"HSE06": 0.02, "DD-r²SCAN": 0.07, "r²SCAN": 0.01}, "Marcus's_barrier_eV": {"HSE06": 0.02, "DD-r²SCAN": 0.09, "HISS": 0.23, "r²SCAN": 0.01}, "emitted_light_eV": {"HSE06": 0.3, "DD-r²SCAN": 0.52, "HISS": 0.8}, "absorbed_light_that_frees_the_carrier_eV": {"HSE06": 1.48, "DD-r²SCAN": 1.73, "HISS": 2.0, "r²SCAN": 1.1}, "direct_multiphonon_cross_section_at_300_K_cm²": {"HSE06": 2.8e-15, "DD-r²SCAN": 7.7e-16, "HISS": 3.1e-17, "r²SCAN": 2.5e-15}, "its_range_among_the_hybrids_in_decades": 2.0, "in_HSE06": {"coupling_eV_per_u½Å": 0.014, "coupling_taken_at": "Pt_Ga(-1)", "Sommerfeld_factor_at_300_K": 1.0, "coefficient_at_300_K_cm³_per_s": 7.3e-08, "cross_section_cm²": {"150 K": 3.5e-15, "450 K": 2.3e-15}, "its_activation_energy_near_300_K_eV": -0.01}}, "hole_capture": {"reaction": "Pt_Ga(-1) + h⁺ → Pt_Ga(0)", "centre": "attractive", "energy_released_eV": {"HSE06": 2.38, "DD-r²SCAN": 2.63, "HISS": 2.72, "r²SCAN": 1.91}, "Marcus's_barrier_eV": {"HSE06": 1.36, "DD-r²SCAN": 1.69, "HISS": 1.89, "r²SCAN": 0.74}, "emitted_light_eV": {"HSE06": 1.73, "DD-r²SCAN": 1.96, "HISS": 2.06, "r²SCAN": 1.26}, "its_width_at_0_K_eV": {"HSE06": 0.34, "DD-r²SCAN": 0.35, "HISS": 0.36, "r²SCAN": 0.33}, "absorbed_light_that_frees_the_carrier_eV": {"HSE06": 2.91, "DD-r²SCAN": 3.17, "HISS": 3.26}, "doubts_on_the_cross_section": "In HSE06 the capture releases over three times its relaxation energy, where one vibration gives far too little, and other routes usually take over. The coupling along the line is very weak, as it is where symmetry forbids it, so other vibrations, or a band just past the edge, may carry the capture. An attractive centre often captures much faster through its hydrogen-like states.", "direct_multiphonon_cross_section_at_300_K_cm²": {"HSE06": "under 1e-24", "DD-r²SCAN": "under 1e-24", "HISS": "under 1e-24", "r²SCAN": 5.1e-24}, "in_HSE06": {"coupling_eV_per_u½Å": 0.0005, "coupling_taken_at": "Pt_Ga(-1)", "Sommerfeld_factor_at_300_K": 12.0}}, "agreement_between_methods": {"the_level_lies": {"in the gap's upper half": "HSE06, DD-r²SCAN, HISS and r²SCAN"}, "the_lower_barrier_on_the_curves_is": {"the electron's": "HSE06, DD-r²SCAN, HISS and r²SCAN"}, "the_electron's_capture_is": {"inverted": "HSE06, DD-r²SCAN and HISS", "not inverted": "r²SCAN"}, "the_hole's_capture_is": {"inverted": "HSE06, DD-r²SCAN, HISS and r²SCAN"}, "range_of_λ_among_the_hybrids_as_percent_of_its_mean": 2}, "atoms_in_HSE06": {"orbital_that_takes_the_carrier": "By Löwdin's projections at x = 0.5 and one k-point, which can make like atoms differ, it has 50% on Pt1 (mostly d) and 21% on N1 (mostly p), and 2% on the half of the atoms that is furthest from the defect.", "columns": "atom | place at x = 0, in Å from the defect's middle | move to x = 1, in Å | moments at x = 0 and 1, in μB | Bader charges likewise", "nearest_atoms": ["Pt1 | 0.00 0.00 0.00 | 0.00 0.00 0.25 | 1.54 1.14 | 0.77 0.48", "N1 | 0.00 0.00 2.10 | 0.00 0.00 0.24 | 0.23 0.06 | -1.49 -1.59", "N2 | -1.71 -0.98 -0.70 | 0.03 0.02 -0.05 | 0.25 0.16 | -1.48 -1.53", "N3 | 1.71 -0.98 -0.70 | -0.03 0.02 -0.04 | 0.26 0.16 | -1.48 -1.53", "Ga1 | -1.60 -0.92 -2.64 | 0.02 0.01 -0.01 | 0.02 0.01 | 1.69 1.69", "Ga2 | 1.61 -0.93 -2.64 | -0.02 0.01 0.00 | 0.02 0.01 | 1.69 1.69", "Ga3 | 0.00 1.85 -2.64 | 0.00 -0.02 0.00 | 0.02 0.01 | 1.69 1.69"]}, "curves_in_HSE06": {"columns": "x | Q in u½Å | the cell's energy in eV above its own minimum, of Pt_Ga(0) | of Pt_Ga(-1). Brackets mark a point that the curve leaves out, as one charge's electrons are changing their state there or before it, and a dash one that wasn't obtained.", "points": ["-2.25 | -8.77 | 2.612 | (3.477)", "-1.67 | -6.51 | 1.409 | (2.264)", "-1.10 | -4.28 | 0.603 | (1.367)", "0.00 | 0.00 | 0.000 | (0.386)", "0.25 | 0.97 | 0.031 | 0.282", "0.50 | 1.95 | 0.126 | 0.130", "0.75 | 2.92 | 0.285 | 0.033", "1.00 | 3.89 | 0.508 | 0.000", "2.02 | 7.86 | 2.078 | 0.606", "2.54 | 9.90 | 3.252 | 1.395", "3.11 | 12.09 | (4.742) | 2.589"]}, "host_crystal": {"primitive_cell_Å": ["3.1839 0.0000 0.0000", "-1.5920 2.7574 0.0000", "0.0000 0.0000 5.1846"], "supercell_matrix": [[3, -1, 1], [-2, -3, 2], [1, -2, -2]], "nearest_image_Å": 12.6, "means_over_directions_in_r²SCAN": {"optical_permittivity": 5.43, "static_permittivity": 9.95, "mean_longitudinal_optical_phonon_meV": 91}, "masses_of_one_band_and_valley_in_HSE06": {"electron": {"density_of_states": 0.2, "harmonic_mean": 0.2}, "hole": {"density_of_states": 1.4, "harmonic_mean": 0.51}}}, "notes_on_the_results": {"notes_with_values_in_HSE06_unless_they_name_another_method": ["In HSE06, DD-r²SCAN, HISS and r²SCAN the carrier changes its orbital on the defect between the minima. The curves keep to one orbital, so barriers beyond that change are less sure."]}, "run_times": ["HSE06 relaxation and search for lower electronic states in our DFT code, 3 runs (156 atoms): 21 to 41 s each on one H200.", "HSE06 in our DFT code: both charges' relaxations, the points of both curves, and the searches for lower electronic states (156 atoms): 292 s on one H100.", "HSE06 relaxation of the perfect supercell, and band edges in the primitive cell, in our DFT code (156 atoms): 19 s on one H200.", "HSE06 electron–phonon couplings with the band edges in our DFT code (156 atoms): 153 s on one H200.", "DD-r²SCAN in our DFT code: both charges' relaxations, the points of both curves, and the searches for lower electronic states (156 atoms): 413 s on one H200.", "DD-r²SCAN relaxation of the perfect supercell, and band edges in the primitive cell, in our DFT code (156 atoms): 23 s on one H200.", "HISS in our DFT code: both charges' relaxations, the points of both curves, and the searches for lower electronic states (156 atoms): 362 s on one H200.", "HISS relaxation of the perfect supercell, and band edges in the primitive cell, in our DFT code (156 atoms): 28 s on one H200.", "r²SCAN in our DFT code: both charges' relaxations, the points of both curves, and the searches for lower electronic states (156 atoms): 1,358 s on 32 vCPUs (AMD EPYC).", "r²SCAN relaxation of the perfect supercell, and band edges in the primitive cell, in our DFT code (156 atoms): 24 s on 32 vCPUs (AMD EPYC)."]}